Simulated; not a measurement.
{"formula": "GdY3O6", "space_group": "C2", "property": "band gap and magnetic moments under pressure", "method": {"name": "r²SCAN, from cells of slightly less and more volume with the shape and atoms relaxed, at 0 K", "program": "dft", "known_error": "In our tests of r²SCAN on nine mostly stiff crystals without moments, the gap's dE/d ln V was on average 1.0 eV from the measured one and its dE/dP 7 meV per GPa, though a soft crystal's error per GPa can be many times that, and those tests say nothing of a magnet's slopes."}, "notes": ["The remaining notes are on the crystal's structure and ground state.", "The gap in r²SCAN is typically 20 to 30% too narrow, by our tests.", "r²SCAN can choose the wrong magnetic order, or give one to a crystal that really has none."], "caution": "The crystal's structure or ground state is in some doubt; see the notes after the results.", "structure": {"cell": {"a": 15.073, "b": 10.658, "c": 10.653, "beta": 134.97}, "sites": [["Gd", "2a", 0, 0, 0], ["Gd", "2a", 0, 0.4985, 0], ["Gd", "4c", 0.0322, 0.7174, 0.7814], ["Y", "2b", 0, 0.4344, 0.5], ["Y", "2b", 0, 0.9358, 0.5], ["Y", "4c", 0.0329, 0.2174, 0.2837], ["Y", "4c", 0.2478, 0.2166, 0.7483], ["Y", "4c", 0.2498, 0.218, 0.2498], ["Y", "4c", 0.2496, 0.4673, 0.9665], ["Y", "4c", 0.2496, 0.9673, 0.5318], ["O", "4c", 0.1084, 0.0876, 0.5098], ["O", "4c", 0.1103, 0.3457, 0.2104], ["O", "4c", 0.1109, 0.5866, 0.707], ["O", "4c", 0.1127, 0.8467, 0.0149], ["O", "4c", 0.1189, 0.3163, 0.7594], ["O", "4c", 0.1211, 0.1202, 0.9787], ["O", "4c", 0.121, 0.8177, 0.4821], ["O", "4c", 0.1232, 0.6188, 0.264], ["O", "4c", 0.1518, 0.3579, 0.5221], ["O", "4c", 0.1528, 0.0782, 0.2837], ["O", "4c", 0.1523, 0.8598, 0.7815], ["O", "4c", 0.1534, 0.5764, 0.0231]], "relaxed_in": "r²SCAN", "starting_structure": "a guess, made by putting other elements into another crystal's structure, and relaxing or resizing it with learned potentials"}, "values": {"gap_slope_with_pressure_meV_per_GPa": 17.6, "gap_slope_with_log_volume_eV": -2.58, "least_direct_gap_slope_with_log_volume_eV": -2.77, "log_moment_slope_with_log_volume": 0.02, "hydrostatic_bulk_modulus_GPa": 147}, "ground_state": {"method": "r²SCAN", "program": "dft", "energy_above_hull_meV_per_atom": 1, "band_gap_eV": 4.38, "magnetic_order": "ferrimagnetic", "kind_of_order_is_decided_in_this_method": false}, "notes_on_the_results": {"notes": ["With 2% less and more volume (steps of 0.02 in ln V), and the shape and atoms relaxed, in the same magnetic order, the pressure changes by +3.07 and −2.81 GPa, which is a bulk modulus of 147 GPa. Each 1% of volume changes a by 0.34%, b by 0.32% and c by 0.34%, and the angles too.", "The r²SCAN gap changes by +49 meV when squeezed and by −54 meV when stretched, so dE/d ln V is −2.58 eV and dE/dP is 17.6 meV per GPa.", "The least direct gap changes by +54 meV when squeezed and by −57 meV when stretched, so its dE/d ln V is −2.77 eV and its dE/dP is 18.8 meV per GPa.", "The integral of the spin density's size, which is 0.71 μB per atom, changes by −0.04% when squeezed and by +0.04% when stretched, so d ln m/d ln V is 0.02.", "The remaining notes are on the crystal's structure and ground state.", "The magnetic order is undecided, since the lowest states are too close to rank with confidence. Its opposed Gd moments are equal, as in an antiferromagnet, and it counts as ferrimagnetic only because no symmetry relates their sites."]}, "run_times": {"this_property": ["r²SCAN relaxation in a fixed cell, 7 runs (40 atoms, 4×4×4 k-mesh, spin-polarised): from 2.2 min (2 steps) to 4.5 min (4 steps) on 16 vCPUs (AMD EPYC), summing to 22 min.", "r²SCAN single point with band energies, 3 runs (40 atoms, 4×4×4 k-mesh, bands at 15 k-points, spin-polarised): 79 s to 1.9 min each on 16 vCPUs (AMD EPYC), summing to 4.6 min.", "Together these used 7.0 vCPU-hours."]}}